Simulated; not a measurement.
{"formula": "HfZr2Ni2AuZn3", "space_group": "Amm2", "property": "Bader charges", "method": {"name": "r²SCAN, with Bader's analysis of the density", "program": "our DFT code", "known_error": "In our tests on over 100 crystals, our DFT code's and VASP's mean charges of an element differed by 0.01 e in the median, and by about 0.3 e at most, in perchlorates, where our DFT code's match a calculation with all the electrons."}, "notes": ["A Bader charge is not an oxidation state: in a salt it's usually smaller, and in an alloy it also counts how the atoms share the space.", "Our own script averages the atoms' charges, and gives any maximum of the density on a bond between two like atoms of a non-metal or metalloid to those atoms.", "Electrons between the atoms, as in an electride, count as an atom's unless the density has a maximum there.", "The values leave out spin–orbit coupling."], "values": {"mean_charges_e": {"Hf": 1.61, "Zr": 1.58, "Ni": -1.36, "Au": -1.3, "Zn": -0.25}, "mean_basin_volumes_Å3": {"Hf": 14.4, "Zr": 14.3, "Ni": 17.9, "Au": 22.1, "Zn": 15.0}}, "structure": {"cell": {"a": 3.425, "b": 12.126, "c": 7.028}, "sites": [["Hf", "2a", 0, 0, 0], ["Zr", "4d", 0, 0.2048, 0.3867], ["Ni", "4e", 0.5, 0.1656, 0.0902], ["Au", "2a", 0, 0, 0.5921], ["Zn", "2b", 0.5, 0, 0.3121], ["Zn", "4e", 0.5, 0.1388, 0.7308]], "relaxed_in": "r²SCAN", "starting_structure": "a calculated one from the Open Quantum Materials Database"}, "ground_state": {"method": "r²SCAN", "program": "our DFT code", "energy_above_hull_meV_per_atom": 5, "magnetic_order": "none"}, "run_times": {"this_property": ["Our DFT code, r²SCAN single point with Bader charges (9 atoms, 600 k-points): 67 s on 4 vCPUs (AMD EPYC)."]}}